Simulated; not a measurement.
{"formula": "GeAs", "space_group": "C2/m", "property": "relaxed structure and formation energy", "method": {"name": "r²SCAN+rVV10", "program": "dft", "known_error": "On layered crystals in our tests, it missed measured formation enthalpies by 0.08 eV per atom and volumes by 1.9% on average. Its competing phases and elements may have used any of our builds. Put on one zero, their energies agreed within 0.13 meV per atom in nine of ten, but about one magnetic run in fifty ended in another state."}, "notes": ["A learned potential took the relaxation's first steps, and DFT finished it. No distortion of lower symmetry was looked for, except any that an order of spins or orbitals brings, so the crystal may be unstable against one.", "The hull is built from a list of measured and predicted phases of these elements, in the same method. Most of those were relaxed by a learned potential and then loosely by DFT, which in a few left the potential's cell as it was.", "A label such as Ge1 counts that element's sites, in the structure's order."], "caution": "Some of these results are doubtful; see the notes after them.", "values": {"formation_energy_eV_per_atom": -0.056, "energy_above_hull_meV_per_atom": 0, "cohesive_energy_eV_per_atom": 3.62, "band_gap_eV": 0.65, "gap_is_direct": true, "least_direct_gap_eV": 0.65, "density_g_per_cm3": 5.19, "volume_Å3_per_atom": 23.59, "magnetic_order": "none", "dimensions_of_bonding": 2, "is_polar": false, "nearest_neighbours_Å": {"Ge–As": 2.44, "Ge–Ge": 2.45}, "neighbours": {"Ge1": "1 Ge at 2.45 Å and 3 As (2 at 2.46 and 1 at 2.48 Å) [GeAs₃, with angles of 100 and 115°]", "Ge2": "3 As (1 at 2.44 and 2 at 2.45 Å) and 1 Ge at 2.45 Å [GeAs₃, with angles of 101 and 109°]", "Ge3": "1 Ge at 2.45 Å and 3 As (1 at 2.45 and 2 at 2.46 Å) [GeAs₃, with angles of 101 and 109°]", "As1": "3 Ge (2 at 2.46 and 1 at 2.48 Å)", "As2": "3 Ge at 2.45 Å", "As3": "3 Ge (1 at 2.44 and 2 at 2.46 Å)"}, "lowest_mixture_of_other_formulas": [{"formula": "GeAs2", "space_group": "Pbam", "share_of_atoms": 0.75, "formation_energy_eV_per_atom": -0.059, "structure_is_from": "the Materials Project"}, {"formula": "Ge", "share_of_atoms": 0.25}], "energy_above_that_mixture_meV_per_atom": -12}, "measured": ["Measured: band gap 0.8 eV (monoclinic layered, single crystal, 77 K, scanning tunnelling spectroscopy).", "Measured: density 5.37 g/cm³ (SiAs type, directly measured density)."], "structure": {"cell": {"a": 15.964, "b": 3.783, "c": 9.617, "beta": 102.86}, "sites": [["Ge", "4i", 0.0678, 0, 0.0901], ["Ge", "4i", 0.2576, 0, 0.7117], ["Ge", "4i", 0.3713, 0, 0.578], ["As", "4i", 0.034, 0, 0.3301], ["As", "4i", 0.3426, 0, 0.3171], ["As", "4i", 0.3433, 0, 0.9561]], "relaxed_in": "r²SCAN+rVV10", "before_relaxation": {"source": "a calculated one from the Materials Project", "space_group": "C2/m", "cell": {"a": 16.511, "b": 3.788, "c": 9.823, "beta": 105.26}, "sites": [["Ge", "4i", 0.0675, 0, 0.0906], ["Ge", "4i", 0.2602, 0, 0.7091], ["Ge", "4i", 0.3692, 0, 0.5808], ["As", "4i", 0.0375, 0, 0.3256], ["As", "4i", 0.3379, 0, 0.3225], ["As", "4i", 0.3467, 0, 0.953]]}}, "notes_on_the_results": {"notes": ["With a gap as narrow as this crystal's, r²SCAN+rVV10 can put the wrong valley lowest, as it does in Ge.", "Through its 3 As, each Ge shares corners with 6 Ge (Ge–As–Ge 93 to 101°).", "The strongest bonds, judged by their lengths, form layers, and the shortest contact between those is As–As at 3.47 Å.", "The formation energy is relative to diamond Ge and grey As.", "Another structure of this formula, one from the Materials Project in space group I4mm, whose strongest bonds, judged by their lengths, form a three-dimensional network, lies 118 meV per atom above the crystal.", "No moments survive from a start with parallel spins.", "The band gap is direct, at the zone-boundary point k = (1, 0, −0.5). Here k is in the reciprocal axes of the conventional cell.", "At its size, the gap in r²SCAN+rVV10 is typically 20 to 40% too narrow, by our tests, and can be under half the real one."]}, "run_times": {"relaxation_and_ground_state": ["r²SCAN+rVV10 single point (12 atoms, 36 k-points, spin-polarised): 12 s on 4 vCPUs (AMD EPYC).", "r²SCAN+rVV10 relaxation, 3 runs (12 atoms): from 6 s (36 k-points, 2 steps) to 14 s (144 k-points, 6 steps) on 16 vCPUs (AMD EPYC), summing to 31 s.", "r²SCAN+rVV10 single point with band energies, 2 runs (12 atoms, 96 k-points): 7 s (bands at 15 k-points) and 14 s (bands at 158 k-points) on 16 vCPUs (AMD EPYC).", "r²SCAN+rVV10 single point with band energies (12 atoms, 96 k-points, bands at 6 k-points): 14 s on 4 vCPUs (AMD EPYC).", "Together these used 16 vCPU-minutes."]}}